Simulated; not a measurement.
{"formula": "NaPr(SeO4)2", "space_group": "P-1", "property": "Bader charges", "method": {"name": "r²SCAN, with Bader's analysis of the density", "program": "our DFT code", "known_error": "In our tests on ten compounds of lanthanides with 4f in the core, our DFT code's charge on the lanthanide was 0.03 to 0.08 e higher than VASP's, and no other element's differed by more."}, "notes": ["Sites are numbered by element in the order of the structure's list, and are given only where an element's atoms differ by 0.05 e or more.", "A Bader charge is not an oxidation state: in a salt it's usually smaller, and in an alloy it also counts how the atoms share the space.", "Our own script averages the atoms' charges, and gives any maximum of the density on a bond between two like atoms of a non-metal or metalloid to those atoms.", "The remaining notes are on the crystal's structure and ground state.", "Pr is calculated as trivalent, with its 4f electrons held in the core, so their moment and levels are left out. Its PAW file is pslibrary's, regenerated with an added f projector that was set by agreement with VASP.", "Pr's filled 4f level can really lie above the anions' bands, and narrow the gap greatly.", "The gap in r²SCAN is usually too narrow, unless a real 4f level lies inside it."], "structure": {"cell": {"a": 6.611, "b": 7.158, "c": 7.382, "alpha": 80.85, "beta": 82.91, "gamma": 89.58}, "sites": [["Na", "2i", 0.0723, 0.1915, 0.2171], ["Pr", "2i", 0.3566, 0.694, 0.3009], ["Se", "2i", 0.1339, 0.3146, 0.7162], ["Se", "2i", 0.4274, 0.7856, 0.7883], ["O", "2i", 0.0058, 0.8534, 0.3381], ["O", "2i", 0.0327, 0.5161, 0.2613], ["O", "2i", 0.2575, 0.2443, 0.8932], ["O", "2i", 0.2725, 0.7972, 0.9784], ["O", "2i", 0.2859, 0.7865, 0.6201], ["O", "2i", 0.3213, 0.3871, 0.5481], ["O", "2i", 0.4096, 0.0356, 0.2593], ["O", "2i", 0.4358, 0.4052, 0.1812]], "relaxed_in": "r²SCAN", "starting_structure": "a calculated one from the Materials Project"}, "values": {"mean_charges_e": {"Na": 0.92, "Pr": 2.37, "Se": 2.98, "O": -1.16}, "charges_of_unlike_sites_e": {"Se1": 2.95, "Se2": 3.02, "O1": -1.15, "O2": -1.15, "O3": -1.12, "O4": -1.16, "O5": -1.16, "O6": -1.19, "O7": -1.18, "O8": -1.16}, "mean_basin_volumes_Å3": {"Na": 9.4, "Pr": 16.6, "Se": 8.1, "O": 16.1}}, "ground_state": {"method": "r²SCAN", "program": "our DFT code", "energy_above_hull_meV_per_atom": 0, "magnetic_order_without_4f_moments": "none"}, "run_times": {"this_property": ["Our DFT code, r²SCAN single point with Bader charges (24 atoms, 120 k-points): 23 s on 16 vCPUs (AMD EPYC)."]}}